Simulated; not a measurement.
{"formula": "BiRuSe", "space_group": "P2_1/c", "property": "point defect", "of": {"defect": "N on Se's site"}, "method": {"name": "r²SCAN supercell at one k-point, searched from several starting structures in PBEsol, corrected for its size, and set against HSE06's band edges", "program": "VASP 6.6.1, with our DFT code for the band edges and the permittivity, and pydefect 0.10.1 for the correction", "known_error": "Twenty-four acceptors' levels were 0.26 eV from measured ones on average, and mostly too deep; formation energies were 0.5 eV off for Schottky and Frenkel pairs, nearly all in halides, and a like calculation of neutral oxygen vacancies was 0.8 eV off."}, "notes": ["Charges from +3 to −1 were calculated, in a supercell of 48 atoms whose images lie 9.7 Å apart. There, at one mean-value k-point, away from Γ, VASP relaxed 15 defect structures with PBEsol, and then, with r²SCAN, the best at each charge that the defect held. A relaxation stops, often at its first step in the second functional, once it is predicted to gain under 4 meV more in the first or 8 meV in the second, and that gain is counted. One that runs out of steps may have up to 50 meV left. The size correction (after Kumagai and Oba) uses a static permittivity of 35 to 39 by axis.", "N₂ is taken as no richer than at 1000 K and 1 bar, and all else is at 0 K.", "The remaining notes are on the crystal's structure and ground state.", "Without spin–orbit coupling, the gap in r²SCAN of a compound of Pb, Bi or Po can be far wider than the real one, as it is in PbTe and Bi₂Te₃."], "caution": "Some of these results are doubtful; see the notes after them.", "values": {"host_band_gap_eV": 0.94, "stable_charges": [1, 0, -1], "transition_levels": [{"charges": "+1/0", "above_valence_band_eV": 0.58, "below_conduction_band_eV": 0.36}, {"charges": "0/-1", "above_valence_band_eV": 0.65, "below_conduction_band_eV": 0.29}], "formation_energy_with_fermi_level_at_valence_band_top_eV": {"+3": 3.26, "+2": 3.06, "+1": 2.98, "0": 3.56, "-1": 4.21}, "formation_energy_with_fermi_level_in_mid_gap_eV": 3.45, "growth_for_these_energies": {"favours_the_defect": "most", "chemical_potentials_from_elements_at_0_K_eV": {"N": -1.03, "Se": -0.9}, "in_equilibrium_with": ["elemental Bi", "N₂ gas at 1000 K and 1 bar", "elemental Ru"]}, "unpaired_electrons": {"+1": 0, "0": 1, "-1": 0}, "capture_of_a_carrier": {"charge_before": -1, "captures": "hole", "zero_phonon_line_eV": 0.65, "relaxation_energy_eV": 0.09, "mean_phonon_energy_meV": null, "huang_rhys_factor": null, "classical_barrier_to_nonradiative_capture_eV": null, "emission_peak_if_radiative_eV": 0.56, "emission_width_at_300_K_eV": 0.16}}, "structure": {"cell": {"a": 6.55, "b": 6.444, "c": 6.568, "beta": 113.34}, "sites": [["Bi", "4e", 0.145, 0.1375, 0.3749], ["Ru", "4e", 0.2966, 0.5123, 0.3024], ["Se", "4e", 0.3524, 0.6356, 0.6761]], "relaxed_in": "r²SCAN", "starting_structure": "a calculated one, made by putting other elements into a structure from the Materials Project or the Crystallography Open Database and relaxing it with the learned potential PET-OMat"}, "ground_state": {"method": "r²SCAN", "program": "our DFT code", "energy_above_hull_meV_per_atom": 0, "magnetic_order": "none"}, "notes_on_the_results": {"notes": ["Aligned by the mean electrostatic potential, HSE06's valence-band top lies 0.33 eV below r²SCAN's, and its conduction-band bottom 0.13 eV above r²SCAN's, whose gap is 0.49 eV with the supercell's settings. These values leave out spin–orbit coupling, which narrows the ground state's gap by 0.05 eV. Unless it is said below, a deep level stays put while those edges move, so its depth changes by that edge's shift.", "At a charge of −1, it has 2 Ru at 2.00 to 2.04 Å and 1 Bi at 2.56 Å, where Se had 3 Ru at 2.44 to 2.49 Å and 1 Bi at 2.84 Å (of which 1 Ru is now 2.91 Å away), and lies 0.4 Å off the site. At a charge of 0, with one unpaired electron and 51% of the atoms' spin on two Ru and one N, it has 2 Ru at 1.96 Å and 1 Bi at 2.57 Å, where Se had 3 Ru at 2.44 to 2.49 Å and 1 Bi at 2.84 Å (of which 1 Ru is now 3.14 Å away), and lies 0.6 Å off the site. At a charge of +1, it has 3 Ru at 1.97 to 2.04 Å, where Se had 3 Ru at 2.44 to 2.49 Å and 1 Bi at 2.84 Å (of which 1 Bi is now 3.53 Å away), and lies 0.6 Å off the site.", "At a charge of −1 the defect can capture a hole from the valence-band top, which frees 0.65 eV. The atoms then move, by 1.7 amu^½ Å in mass-weighted distance, and give 0.09 eV to phonons, so the emission peaks at 0.56 eV. They relax too little within the cell for the phonons' energy to be told from noise, but by a classical estimate the band is 0.16 eV wide at half its height at 300 K. As it came, that energy is 34 meV, for a Huang–Rhys factor of 2.8, which is only for information. The two states' parabolas cross 0.83 eV up, which is the classical barrier to capture without light. Any error in HSE06's gap passes into these energies. With so little relaxation the barrier can't be told from noise either. In our tests in GaN, this method's emission peaks were 0.15 to 0.9 eV too low.", "At a charge of +3 and +2, where it isn't stable, the last carriers may be the band's own, which only so small a cell holds near the defect. The charge 0 is stable by only 0.04 eV, which is within this method's error, so it may not be stable at all. Only the nearest neighbours are listed, so longer bonds may be left out."]}, "run_times": {"this_property": ["Our DFT code, r²SCAN single point (12 atoms, 40 k-points): 11 s on 4 vCPUs (AMD EPYC).", "Our DFT code, HSE06 single point with band energies (12 atoms, 64 k-points, bands at 6 k-points): 3.3 min on 16 vCPUs (AMD EPYC).", "Our DFT code, HSE06 single point (12 atoms, 64 k-points): 2.4 min on 16 vCPUs (AMD EPYC).", "Our DFT code, r²SCAN single point with band energies (12 atoms, 80 k-points, bands at 4 k-points): 16 s on 4 vCPUs (AMD EPYC).", "Our DFT code, r²SCAN DFPT Γ-point phonons, permittivity and Born charges with their ground state (12 atoms, 150 k-points, further k-points of its own for the field's response): 4.4 min on 16 vCPUs (AMD EPYC).", "pydefect, finite-size charge corrections, 16 runs: 2 to 3 s each on 4 vCPUs (AMD EPYC), summing to 33 s.", "Its runs, timed or not, include those on the perfect crystal, and any on an element, but not those behind its hull of competing phases."]}}